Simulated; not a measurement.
{"formula": "AgRhCl4", "space_group": "C2/m", "property": "spin–orbit splittings at the band edges", "method": {"name": "r²SCAN with spin–orbit coupling", "program": "dft", "known_error": "In our tests on 11 semiconductors with no atom heavier than tellurium, r²SCAN's split-off energies were typically 5% under the measured ones (in Carrier and Wei, arXiv:cond-mat/0403409), while its gaps are usually too narrow, and its spin splittings have had only one test against measurement (Sakano et al., arXiv:1205.3005)."}, "notes": ["The bands, and so the gap, were made self-consistent with spin–orbit coupling, with no atom moved.", "The crystal has an inversion, which with time reversal keeps every level twofold, so no band's spins are split.", "Coordinates of k are in the reciprocal axes of the conventional cell.", "The remaining notes are on the crystal's structure and ground state.", "r²SCAN+rVV10 puts Cu's and Ag's filled d levels too high, so such a compound's gap is typically 1 to 2 eV too narrow, and can close."], "values": {"r²SCAN_gap_without_the_coupling_eV": 0.74, "r²SCAN_gap_with_the_coupling_eV": 0.74, "valence_top_at": "zone-boundary point k = (1, 0, 0)", "conduction_bottom_at": "near k = (1, 0.27, −0.06)", "valence_spin_splitting_meV": 0, "valence_spin_splitting_coefficient_α_eV_Å": 0, "conduction_spin_splitting_meV": 0, "conduction_spin_splitting_coefficient_α_eV_Å": 0}, "structure": {"cell": {"a": 10.988, "b": 3.526, "c": 6.916, "beta": 103.11}, "sites": [["Ag", "2a", 0, 0, 0], ["Rh", "2d", 0, 0.5, 0.5], ["Cl", "4i", 0.1197, 0, 0.4138], ["Cl", "4i", 0.3739, 0, 0.1759]], "relaxed_in": "r²SCAN+rVV10", "starting_structure": "a calculated one from the Alexandria database"}, "ground_state": {"method": "r²SCAN+rVV10", "program": "dft", "energy_above_hull_meV_per_atom": 41, "magnetic_order": "none"}, "notes_on_the_results": {"notes": ["Without the coupling, neither edge is a threefold level that lies clear of the other bands, so no split-off energy is given."]}, "run_times": {"this_property": ["r²SCAN single point, 2 runs (6 atoms): 6 s (80 k-points) and 10 s (384 k-points) on 4 vCPUs (Intel Xeon).", "r²SCAN single point with band energies (6 atoms, 200 k-points, bands at 283 k-points): 11 s on 16 vCPUs (Intel Xeon).", "r²SCAN single point with band energies, 2 runs (6 atoms, 200 k-points): 6 s (bands at 15 k-points) and 13 s (bands at 50 k-points) on 4 vCPUs (Intel Xeon).", "r²SCAN+SOC single point with band energies (6 atoms, 120 k-points, with a search for the band edges over many further k-points): 9 s on 16 vCPUs (Intel Xeon).", "Together these used 7.7 vCPU-minutes."]}}